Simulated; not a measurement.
{"formula": "LiGa(NH2)4", "space_group": "P2_1/c", "property": "spin–orbit splittings at the band edges", "method": {"name": "r²SCAN with spin–orbit coupling", "program": "dft", "known_error": "In our tests on 11 semiconductors with no atom heavier than tellurium, r²SCAN's split-off energies were typically 5% under the measured ones (in Carrier and Wei, arXiv:cond-mat/0403409), while its gaps are usually too narrow, and its spin splittings have had only one test against measurement (Sakano et al., arXiv:1205.3005)."}, "notes": ["The bands, and so the gap, were made self-consistent with spin–orbit coupling, with no atom moved.", "The crystal has an inversion, which with time reversal keeps every level twofold, so no band's spins are split.", "The remaining notes are on the crystal's structure and ground state.", "The gap in r²SCAN+rVV10 is typically 20 to 30% too narrow, by our tests."], "values": {"r²SCAN_gap_without_the_coupling_eV": 3.77, "r²SCAN_gap_with_the_coupling_eV": 3.77, "valence_top_at": "Γ", "conduction_bottom_at": "Γ", "valence_spin_splitting_meV": 0, "valence_spin_splitting_coefficient_α_eV_Å": 0, "conduction_spin_splitting_meV": 0, "conduction_spin_splitting_coefficient_α_eV_Å": 0}, "structure": {"cell": {"a": 5.716, "b": 12.02, "c": 8.6, "beta": 128.2}, "sites": [["Li", "4e", 0.139, 0.1776, 0.0047], ["Ga", "4e", 0.3417, 0.6612, 0.9752], ["N", "4e", 0.0096, 0.5845, 0.744], ["N", "4e", 0.1815, 0.6941, 0.453], ["N", "4e", 0.3352, 0.1671, 0.5393], ["N", "4e", 0.4967, 0.6043, 0.2314], ["H", "4e", 0.0277, 0.6792, 0.305], ["H", "4e", 0.0682, 0.5116, 0.7163], ["H", "4e", 0.1454, 0.0629, 0.739], ["H", "4e", 0.2146, 0.0954, 0.4885], ["H", "4e", 0.3351, 0.6325, 0.5041], ["H", "4e", 0.3411, 0.6179, 0.2515], ["H", "4e", 0.4787, 0.0203, 0.2632], ["H", "4e", 0.428, 0.1707, 0.6854]], "relaxed_in": "r²SCAN+rVV10", "starting_structure": "a calculated one from the Materials Project"}, "ground_state": {"method": "r²SCAN+rVV10", "program": "dft", "energy_above_hull_meV_per_atom": 0, "magnetic_order": "none"}, "notes_on_the_results": {"notes": ["Without the coupling, neither edge is a threefold level that lies clear of the other bands, so no split-off energy is given."]}, "run_times": {"this_property": ["r²SCAN single point, 2 runs (56 atoms): 10 s (24 k-points) and 11 s (80 k-points) on 16 vCPUs (AMD EPYC).", "r²SCAN single point with band energies, 2 runs (56 atoms, 24 k-points): 8 s (bands at 5 k-points) and 20 s (bands at 80 k-points) on 16 vCPUs (AMD EPYC).", "r²SCAN+SOC single point with band energies (56 atoms, 24 k-points, with a search for the band edges over many further k-points): 22 s on 16 vCPUs (AMD EPYC).", "Together these used 19 vCPU-minutes."]}}